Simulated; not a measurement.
{"formula": "SrRuF6", "space_group": "P-1", "property": "altermagnetism and spin splitting", "method": {"name": "r²SCAN", "program": "dft", "known_error": "Its classing of a given order agreed with a second analysis for all 137 antiferromagnets in our tests, so it is as sure as the calculated order and structure."}, "notes": ["These values belong to the calculated collinear order, which may well not be the real one, and another order would have others.", "In the calculated order, spins are opposed in all of the Ru–Ru pairs at 4.64 Å and in none at 4.67 Å. The real crystal's pattern can be another.", "The remaining notes are on the crystal's structure and ground state.", "r²SCAN can choose the wrong magnetic order, or give one to a crystal that really has none."], "caution": "The crystal's structure or ground state is in some doubt; see the notes after the results.", "structure": {"cell": {"a": 4.637, "b": 4.672, "c": 4.894, "alpha": 97.51, "beta": 97.85, "gamma": 98.33}, "sites": [["Sr", "1a", 0, 0, 0], ["Ru", "1h", 0.5, 0.5, 0.5], ["F", "2i", 0.1634, 0.2628, 0.573], ["F", "2i", 0.2541, 0.5612, 0.1649], ["F", "2i", 0.4369, 0.8401, 0.7456]], "relaxed_in": "r²SCAN", "starting_structure": "a calculated one, made by putting other elements into a structure from the Materials Project or the Crystallography Open Database and relaxing it with the learned potential PET-OMat"}, "values": {"is_altermagnet": false, "largest_spin_moment_within_a_sphere_μB": 1.16}, "ground_state": {"method": "r²SCAN", "program": "dft", "energy_above_hull_meV_per_atom": 0, "magnetic_order": "antiferromagnetic", "kind_of_order_is_decided_in_this_method": false}, "notes_on_the_results": {"notes": ["It isn't an altermagnet, since a translation takes one spin's atoms to the other's, which makes the two spins' bands the same at every k-point. None of the orders that were searched is one.", "The remaining notes are on the crystal's structure and ground state.", "The crystal's relaxation began in space group R-3 with 8 atoms in the primitive cell, and didn't keep that symmetry.", "The magnetic order is undecided, since the lowest states are too close to rank with confidence.", "Without a U, the gap in r²SCAN of a compound with moments on an open d shell can be several times too narrow.", "The ground state leaves out spin–orbit coupling, which is strong on Ru, and can change or remove the moments, and with them the order and any gap."]}}